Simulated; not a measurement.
{"material": "amorphous Y₀.₈Ti₀.₂O₁.₁₆N₀.₂₉ on GaN", "family": "amorphous insulators on GaN and silicon carbide", "design": {"channel": "GaN", "host": "Y", "guest": "Ti", "share": 0.2, "nitrogen": 0.2}, "what": "band alignment of amorphous Y₀.₈Ti₀.₂O₁.₁₆N₀.₂₉ on GaN(0001)", "method": "The line-up is the mean of 10 stacks in r²SCAN, and the insulator's edges are the median of 6 vibrating cells in dielectric-dependent PBE0. All were quenched with the learned potential PET-MAD. The channel's edges are HSE06's, with spin–orbit coupling. The code is our DFT code, but for the channel's lattice and spin–orbit shift and the permittivity, which are VASP's. The interfaces are abrupt, with no interlayer. A stack has a gap if r²SCAN gives it over 0.3 eV at its one k-point. The others are averaged in, and the barriers are unsound if they are the majority. The optical permittivity is from r²SCAN in VASP.", "check_against_measurements": {"summary": "Barriers for holes were compared with 18 photoemission values from three groups, mostly of simple oxides on GaN. A change of insulator within one group's values was 0.63 eV off, against 1.03 eV for predicting no change, but among the metal oxides alone it was hardly better than predicting no change. Barriers for electrons failed the same check (1.6 eV off, no better than no change), and oxynitrides, the interface's own dipole and the other properties are unchecked.", "properties": {"barrier for holes": {"bar": "missed, with an error in a change of 0.63 eV, where 0.5 was allowed and predicting no change gives 1.03", "least_change_taken_as_resolved": "0.65 eV"}}, "failed": {"barrier for electrons": "an error in a change of 1.63 eV, against a bar of 0.50 and 1.60 for predicting no change"}}, "known_limit": "Against 12 measured cases on GaN and SiC, ten of this method's conduction edges were within about 0.8 eV, as often high as low. MgO's was about 3 eV too low, and that of an oxide of Al and Ti 1.5 eV too high. So a change in the barrier for electrons between insulators was no better than predicting none.", "caveats": ["By our own rule, a cell is partly crystallised if its cations' strongest Bragg peak is over half a perfect crystal's. Glassy ones have 0.15 to 0.4 of it, and some lie between.", "The hybrid's gaps of these glasses can miss those of real films by about 2 eV either way. Silica's is 9.9 eV against a measured 8.9 (Afanas'ev and Stesmans, 2000), and MgO's barriers on GaN are 2.3 eV for holes and 0.1 for electrons, against a measured 1.2 and 2.8 (Supardan and colleagues, 2019)."], "percent_of_stacks_with_a_gap": 100.0, "channel_gap_ev": 3.154, "values": {"electron_barrier_ev": 1.43, "hole_barrier_ev": -0.194, "insulator_gap_ev": 4.389, "density_g_cm3": 4.65, "optical_permittivity": 4.34}, "standard_errors_of_sampling": {"electron_barrier_ev": 0.166, "hole_barrier_ev": 0.155, "insulator_gap_ev": 0.102, "density_g_cm3": 0.048, "optical_permittivity": 0.059}, "partly_crystallised_but_counted_with_the_rest": {"stacks": "0 of 10", "cells_of_the_glass": "1 of 6"}, "definitions": "The barrier for holes is the channel's valence edge less the insulator's, and that for electrons is the insulator's conduction edge less the channel's. By our own rule, the glass's valence edge passes over one filled level for every 20 anions, which in oxides usually puts it 0.2 to 0.7 eV under the highest, and with nitrogen can put it further. Its conduction edge passes over up to as many empty levels that are spread over fewer than ten atoms.", "run_times": ["r²SCAN and HSE06 on the channel's crystal in our DFT code (4 atoms): 11 s on 16 vCPUs (Intel Xeon).", "melt, quench and vibrations of the glass with PET-MAD, 6 runs (98 atoms): 692 to 1,966 s each on 4 vCPUs (AMD EPYC, Intel Xeon).", "r²SCAN relaxation of the glass in our DFT code, 6 runs (98 atoms): 188 to 644 s each on 16 vCPUs (Intel Xeon).", "levels of the glass in our DFT code, once with HSE06 and twice with dielectric-dependent PBE0, 6 runs (98 atoms): 347 to 699 s each on 16 vCPUs (Intel Xeon).", "melt and quench of the insulator on the channel with PET-MAD, 10 runs (284 atoms): 998 to 2,232 s each on 16 vCPUs (AMD EPYC).", "r²SCAN relaxation of the stack in our DFT code, 10 runs (374 atoms): 447 to 1,255 s each on 16 vCPUs (Intel Xeon)."]}